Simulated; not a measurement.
{"formula": "Cd2GeP4", "space_group": "Pnma", "property": "point defect", "of": {"defect": "Se on P's site", "site": ["P", "4c", 0.0992, 0.25, 0.9621]}, "method": {"name": "HSE06 supercell at one k-point, with the atoms held where r²SCAN left them after a search in PBEsol, and corrected for its size", "program": "VASP 6.6.1, with our DFT code for the band gap and the permittivities, and pydefect 0.10.1 for the correction"}, "notes": ["Only the nearest neighbours are listed, so longer bonds may be left out.", "A shallow level's depth isn't the hybrid's own, since the model takes its mass and permittivity from the study in r²SCAN."], "structure": {"cell": {"a": 7.056, "b": 7.043, "c": 12.35}, "sites": [["Cd", "8d", 0.0914, 0.0185, 0.1331], ["Ge", "4c", 0.418, 0.25, 0.9206], ["P", "4c", 0.0959, 0.25, 0.4168], ["P", "4c", 0.0992, 0.25, 0.9621], ["P", "8d", 0.0433, 0.5151, 0.6708]], "relaxed_in": "r²SCAN", "starting_structure": "a guess, made by putting other elements into another crystal's structure, and relaxing or resizing it with learned potentials"}, "values": {"host_band_gap_eV": 1.26, "stable_charges": [1, 0], "transition_levels": [{"charges": "+1/0", "above_valence_band_eV": 1.24, "below_conduction_band_eV": 0.02, "kind": "shallow donor"}]}, "ground_state": {"method": "r²SCAN", "program": "our DFT code", "energy_above_hull_meV_per_atom": 31, "magnetic_order": "none"}, "notes_on_the_results": {"notes": ["Charges from +1 to −1 were calculated, in a supercell of 56 atoms whose images lie 10.0 Å apart. There, at one mean-value k-point, away from Γ, VASP relaxed 14 defect structures with PBEsol, and then, with r²SCAN, the best at each charge that the defect held. A relaxation stops, often at its first step in the second functional, once it is predicted to gain under 4 meV more in the first or 8 meV in the second, and that gain is counted. One that runs out of steps may have up to 50 meV left. The size correction (after Kumagai and Oba) uses a static permittivity of 13.5 to 15.4 by axis. Of three sites it is on the one that is lowest at a charge of +1, by 0.55 and 1.02 eV in PBEsol. Its other charges were started only there, and on another site its levels may differ.", "VASP then ran HSE06 on three of the defect's structures and on the perfect cell, with the atoms held. Those are the states that were stable in r²SCAN or might become so, and the hybrid hasn't tested any other charge. The valence-band top is the perfect cell's highest level, moved by r²SCAN's step from its k-point to the true top, and the gap of 1.3 eV is HSE06's by our DFT code.", "As the Fermi level rises through the gap, the defect's charge goes from +1 to 0. (+1/0) is shallow: no deeper state of its electron was found, and a hydrogen-like model with a calculated band mass of 0.37 free-electron masses binds it by roughly 0.024 eV. No negative state was found to be stable in the gap (though the crossing (+1/−1) lies only 0.10 eV inside the conduction band).", "Counting from the valence-band top, the study from r²SCAN's energies, in the same gap, has (+1/0) shallow, about 0.024 eV from the conduction-band bottom by a hydrogen-like model.", "At a charge of +1, it has 1 Ge at 2.42 Å and 4 Cd at 2.77 to 2.85 Å, where P had 1 Ge at 2.31 Å and 4 Cd at 2.60 to 2.67 Å.", "At a charge of −1 the extra electrons spread widely from each of the search's usual starting structures that settled in PBEsol, whose conduction band lies too low. So four distorted starting structures were relaxed again at a k-point where that band lies 0.21 eV higher. The lowest structure that kept those electrons localised was relaxed in r²SCAN at the usual k-point, and kept them there too.", "The remaining notes are on the crystal's structure and ground state.", "At its size, the gap in r²SCAN is typically 20 to 40% too narrow, by our tests, and can be under half the real one."], "on_the_method": {"known_error": "Twenty donors' levels were 0.13 eV from measured ones on average, but the eight deeper than 0.1 eV were 0.3 off and the worst 1.2."}}, "run_times": {"this_property": ["Our DFT code, r²SCAN single point (28 atoms, 18 k-points): 19 s on 4 vCPUs (AMD EPYC).", "Our DFT code, HSE06 single point with band energies (28 atoms, 24 k-points, bands at 6 k-points): 4.4 min on 32 vCPUs (AMD EPYC).", "Our DFT code, r²SCAN single point with band energies (28 atoms, 32 k-points, bands at 4 k-points): 36 s on 4 vCPUs (AMD EPYC).", "Our DFT code, r²SCAN DFPT Γ-point phonons, permittivity and Born charges with their ground state (28 atoms, 48 k-points, 320-point k-mesh for the density and further k-points of its own for the field's response): 7.6 min on 16 vCPUs (AMD EPYC).", "pydefect, finite-size charge corrections, 16 runs: 2 s each on 4 vCPUs (Intel Xeon), summing to 32 s.", "Its runs, timed or not, include those on the perfect crystal, and the semilocal search for the defect's structures."]}}